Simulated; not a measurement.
{"formula": "Ca4SbPO", "space_group": "I4mm", "property": "Pockels effect", "method": {"name": "r²SCAN perturbation theory for χ⁽²⁾, the Raman tensors, the Born charges and the vibrations at Γ, in a clamped cell at 0 K and at low optical frequency", "program": "The DFT code, with our own scripts for combining those by Veithen, Gonze and Ghosez's formula", "known_error": "In our tests on ten bulk crystals with gaps over 1.5 eV in r²SCAN, a main entry was typically 16% from the measured one and 0.6 to 1.3 times it, but three or four times off against films of AlN and GaN, and other entries were rougher."}, "notes": ["r is in Voigt's notation, with x, y and z along a, b and c. Symmetry gives the entries that aren't listed, and all change sign in the inverted crystal.", "Each largest value is over all polarisations of the light and directions of the field. The field's sense, which isn't given, is the one that makes r positive, and its parts' signs follow that.", "A field E changes the refractive index n by −n³rE/2.", "The values leave out spin–orbit coupling.", "The remaining notes are on the crystal's structure and ground state.", "The gap in r²SCAN is typically 20 to 30% too narrow, by our tests.", "With spin–orbit coupling a gap in r²SCAN is usually too narrow, so it needn't be nearer the real one than the gap without."], "values": {"largest_r_pm_per_V": 1.5, "largest_n3r_pm_per_V": 28.6, "largest_n3r_over_the_permittivity_along_the_field_pm_per_V": 1.97, "of_the_largest_r": {"light_polarised": "at θ = 90° from z, at any φ", "field": "along c", "electrons_part_pm_per_V": 0.14, "ions_part_pm_per_V": 1.36, "clamped_permittivity_along_the_field": 14.5, "vibrations_that_give_most": [{"frequency_cm-1": 143, "part_pm_per_V": 0.75, "kinetic_energy": "65% on Ca and 27% on Sb"}, {"frequency_cm-1": 244, "part_pm_per_V": 0.5, "kinetic_energy": "69% on P and 30% on Ca"}, {"frequency_cm-1": 339, "part_pm_per_V": 0.22, "kinetic_energy": "74% on O and 25% on Ca"}]}, "r_pm_per_V": {"r13": 1.5, "r33": -0.44, "r51": 0.15}, "electrons_parts_pm_per_V": {"r13": 0.14, "r33": -0.42, "r51": 0.15}, "ions_parts_pm_per_V": {"r13": 1.36, "r33": -0.03, "r51": 0.0}, "refractive_indices_for_light_polarised": {"across c": 2.673, "along c": 2.598}}, "structure": {"cell": {"a": 4.565, "c": 16.026}, "sites": [["Ca", "2a", 0, 0, 0], ["Ca", "2a", 0, 0, 0.3506], ["Ca", "4b", 0, 0.5, 0.1572], ["Sb", "2a", 0, 0, 0.8033], ["P", "2a", 0, 0, 0.5309], ["O", "2a", 0, 0, 0.1444]], "relaxed_in": "r²SCAN", "starting_structure": "a calculated one from the Open Quantum Materials Database"}, "ground_state": {"method": "r²SCAN", "program": "dft", "energy_above_hull_meV_per_atom": 5, "magnetic_order": "none"}, "notes_on_the_results": {"notes": ["The electrons' response keeps r²SCAN's own gap, which is about 1.5 eV on its k-mesh, though a mesh can miss the band edges. The cell is clamped, as above its acoustic resonances, so the part that a piezoelectric strain adds is left out.", "The product n³r is largest for about the same light and field as r.", "The ratio of n³r to the clamped permittivity along the field is largest for about the same light and field as r."]}, "run_times": {"this_property": ["r²SCAN DFPT Raman tensors and χ⁽²⁾ with their ground state (7 atoms, 5×5×5 k-mesh, 13×13×13 k-mesh for the density and further k-points of its own for the field's response): 6.8 min on 16 vCPUs (Intel Xeon).", "r²SCAN DFPT Γ-point phonons, permittivity and Born charges with their ground state (7 atoms, 100 k-points, 1,600-point k-mesh for the density and further k-points of its own for the field's response): 55 s on 16 vCPUs (AMD EPYC).", "Together these used 2.1 vCPU-hours."]}}